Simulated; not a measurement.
{"formula": "Sr4MoO6", "space_group": "C2/c", "property": "refractive index and optical absorption", "method": {"name": "r²SCAN+U by independent particles, moved to HSE06's gap, without excitons, local fields, phonons or spin–orbit coupling", "program": "dft", "known_error": "We have no test on magnets, and in our tests on 54 other crystals with direct gaps over 1.2 eV, it missed the refractive index measured below the gap by 3% on average."}, "notes": ["Those differ slightly, which adds to the error of any difference between the runs, and can by itself fail a check.", "In a magnet one shift for all transitions is crude, and those within an ion's own shell, which colour many such crystals, are missing.", "The onsets share the error of HSE06's gap. In our one test on a magnet of a 4d or 5d metal HSE06's gap was about 2 eV wider than the measured one, and in 44 magnetic insulators of 3d metals it missed by 0.7 eV on average.", "The remaining notes are on the crystal's structure and ground state.", "The gap in r²SCAN+U may be too narrow, but a U on Mo or W can also open a gap in a crystal that is really a metal.", "r²SCAN+U can choose the wrong magnetic order, or give one to a crystal that really has none.", "With a U, an order of the d orbitals can distort a crystal far more than it really does."], "caution": "Some of these results are doubtful; see the notes after them.", "structure": {"cell": {"a": 9.763, "b": 9.765, "c": 7.01, "beta": 90.74}, "sites": [["Sr", "4e", 0, 0.1109, 0.25], ["Sr", "4e", 0, 0.745, 0.25], ["Sr", "8f", 0.1823, 0.4289, 0.3886], ["Mo", "4c", 0.25, 0.25, 0], ["O", "8f", 0.0735, 0.3547, 0.0588], ["O", "8f", 0.135, 0.0826, 0.9301], ["O", "8f", 0.2415, 0.3184, 0.7127]], "relaxed_in": "r²SCAN+U (U = 2.7 eV on Mo)", "starting_structure": "a calculated one from the Alexandria database"}, "values": {"refractive_index_at_long_wavelengths": 2.05, "electronic_permittivity": 4.19, "refractive_index_at_589_nm": 2.05, "refractive_index_at_589_nm_by_polarisation": {"along b": 1.96, "at 13° from c": 2.02, "at 14° from a": 2.16}, "birefringence_at_long_wavelengths": 0.08, "birefringence_at_589_nm": 0.201, "abbe_number": null, "onset_of_direct_absorption_at_1_per_μm_eV": 1.83, "onset_above_band_gap_eV": 0.02, "onset_of_direct_absorption_at_10_per_μm_eV": 3.67, "direct_absorption_at_589_nm_per_μm": 1.2, "efficiency_of_an_ideal_solar_cell_0.5_μm_thick_by_direct_absorption_percent": 13.6}, "ground_state": {"method": "r²SCAN+U", "program": "dft", "energy_above_hull_meV_per_atom": 27, "magnetic_order": "antiferromagnetic"}, "notes_on_the_results": {"notes": ["Every transition is moved up by 0.30 eV, which makes the least direct gap 1.83 eV, as in HSE06. That is also its band gap, to within 0.02 eV.", "The transition across r²SCAN+U's least direct gap is weak: its Kane energy 2|p|²/m is 0.05 eV, as a mean over polarisations. No transition at that point up to 3.0 eV higher has a mean Kane energy of 1 eV.", "Some polarisation reaches 1 per μm at 1.83 eV, but from 2.19 to 2.75 eV none does, and only at 2.86 eV do they all. The first polarisation lies along b and the last at 17° from c, 90° apart. In between, the strongest absorption falls back to 0.00 per μm, at 2.37 eV.", "Up to 9 eV, the mean ε₂, smoothed, has a peak of 0.47 at 2.0 eV.", "Light of 589 nm lies above the direct gap, so the index there is the real part of a complex one, which we haven't tested and which can change fast with the wavelength. The mean index rises by 0.0003 from 656 to 486 nm, for an Abbe number of 4173.5, which doesn't count, since the crystal absorbs at or near those wavelengths.", "Sunlight (AM1.5G) offers 19.3 mA/cm² above the band gap of 1.81 eV, of which a film 500 nm thick on a mirror, with no reflection at its front, absorbs 9.9. With only the radiative loss of a perfect absorber with that gap, a film's efficiency would be 13.6%.", "A weaker band lies below the main absorption, and the onset at 1 per μm may be either's.", "HSE06 can hold up moments and open a false gap in a compound of a 4d or 5d metal that is really a metal, as many ruthenates and molybdates are.", "The remaining notes are on the crystal's structure and ground state.", "The crystal's relaxation began in space group R-3c with 22 atoms in the primitive cell, and didn't keep that symmetry."]}, "run_times": {"this_property": ["HSE06 single point with band energies (44 atoms, 12 k-points, bands at 8 k-points, spin-polarised): 91 s on 32 vCPUs (AMD EPYC).", "PBEsol+U single point, 2 runs (44 atoms, 4 k-points, spin-polarised): 26 s each on 4 vCPUs (AMD EPYC).", "PBEsol+U search for the lowest filling of the orbitals (44 atoms, 4 k-points, spin-polarised, light settings): 5.9 min on 4 vCPUs (AMD EPYC).", "HSE06 single point with band energies (44 atoms, 12 k-points, bands at 8 k-points, spin-polarised): 11 min on 32 vCPUs (AMD EPYC).", "r²SCAN+U single point with independent-particle optics, 2 runs (44 atoms, 64 k-points, spin-polarised): 1.8 min (1 k-point for the optics, 164 empty bands) and 2.2 h (239 empty bands) on 16 vCPUs.", "Together these used 43 vCPU-hours."]}}